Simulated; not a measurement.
{"formula": "CaTa4O11", "space_group": "P6_322", "property": "the electronic and static permittivities, Born charges and optical vibrations at Γ", "method": {"name": "the dielectric response, starting from the crystal as relaxed in RPBE", "program": "our DFT code", "run_in": "RPBE", "as_run": ["Our DFT code calculated the response to a field and the vibrations at Γ by perturbation theory in RPBE, for the relaxed crystal. The k-mesh may be coarse for the vibrations. It wasn't refined further, since a small error in their forces would change the static permittivity by under 4%."], "by_quantity": ["birefringence: RPBE, of the electrons alone, at long wavelengths; in size", "refractive index: RPBE, of the electrons alone, at long wavelengths"], "in_general": "Perturbation theory gives the electronic permittivity and, except in most magnets, the Born charges. Where it can't take the ground state's functional, another stands in. Harmonic vibrations give the ions' part. Against measurements, r²SCAN's electronic permittivity was typically 5% off (HSE06's 2%), at worst 31% high or 66% low, and the top frequency 3%. Across 120 crystals, r²SCAN's static permittivity was typically 4% off below 20, and 21% above. Our DFT code gives the electrons' response and force constants. A repeat uses VASP. Our own scripts take slopes where runs give only forces or Berry phases, impose symmetry and sum rules, find the modes, and apply Gonze and Lee's formulas."}, "notes": ["Our DFT code calculated the response to a field and the vibrations at Γ by perturbation theory in RPBE, for the relaxed crystal. The k-mesh may be coarse for the vibrations. It wasn't refined further, since a small error in their forces would change the static permittivity by under 4%."], "values": {"electronic_permittivity": 5.14, "static_permittivity": 57.0, "refractive_index": 2.267, "birefringence": 0.051, "lowest_optical_vibration_at_Γ_in_cm⁻¹": 59, "highest_vibration_at_Γ_without_the_longitudinal_shift_in_cm⁻¹": 851, "highest_vibration_at_Γ_with_the_longitudinal_shift_in_cm⁻¹": 860}, "structure": {"cell": {"a": 6.325, "c": 12.416}, "sites": [["Ca", "2c", "1/3", "2/3", 0.25], ["Ta", "2d", "1/3", "2/3", 0.75], ["Ta", "6g", 0.6448, 0, 0], ["O", "4f", "1/3", "2/3", 0.0335], ["O", "6g", 0.242, 0, 0], ["O", "12i", 0.0561, 0.4337, 0.6556]], "relaxed_in": "RPBE", "starting_structure": "a measured one from the Crystallography Open Database"}, "notes_on_the_results": {"notes": ["Electronic permittivity ε∞, with the ions held: 5.06 in the plane of a and b and 5.30 along c, with a mean of 5.14. Well below the gap and above the vibrations, the mean gives a refractive index of 2.267, and the birefringence is 0.051, with the higher index for a field along c.", "Born charges in e, as means over directions: Ca +2.58, Ta1 +7.67 (principal values +6.38, +6.38 and +10.26), Ta2 +7.22 (principal values +6.07, +7.06 and +8.52), O1 −2.78 (principal values −3.43, −3.43 and −1.48), O2 −2.95 (principal values −5.75, −2.18 and −0.92), O3 −2.92 (principal values −5.77, −1.96 and −1.02).", "Static permittivity, with the ions free and the cell held: 46.9 in the plane of a and b and 77.1 along c, with a mean of 57.0. Of the 51.8 that the ions add to the mean, 11.9 comes from the vibration at 102 cm⁻¹ (kinetic energy 55% Ta, 25% Ca and 21% O), 11.5 from that at 149 cm⁻¹ (52% Ca, 36% O and 13% Ta) and 7.84 from that at 100 cm⁻¹ (54% Ta, 35% Ca and 11% O). The polar vibrations' mean frequency, weighted by what each adds and taken over inverse squares, is 135 cm⁻¹.", "Optical vibrations at Γ, without the longitudinal shift, run from 59 to 851 cm⁻¹, and number 93. The lowest one's kinetic energy is 92% Ta, and the highest one's 100% O. With the field that a long polar wave brings, the highest frequency in any direction is 860 cm⁻¹."]}, "run_times": {"this_calculation": ["Our DFT code, RPBE DFPT Γ-point phonons, permittivity and Born charges with their ground state (32 atoms, 32 k-points, further k-points of its own for the field's response): 65 s on 16 vCPUs (AMD EPYC)."]}}